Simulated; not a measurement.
{"material": "β-Al₀.₂₅Ga₁.₇₅O₃/β-AlGaO₃ on β-AlGaO₃(010)", "family": "junctions of β-Ga₂O₃'s alloys", "design": {"substrate": "beta-AlGaO3", "face": "010", "first": "beta-Al0.25Ga1.75O3", "second": "beta-AlGaO3"}, "junction": "β-Al₀.₂₅Ga₁.₇₅O₃/β-AlGaO₃ on β-AlGaO₃(010)", "structure": "β-gallia", "substrate": "β-AlGaO₃", "face": "(010)", "method": {"program": "dft", "version": "0.2.0 for most permittivities and relaxations of superlattices", "settings": "PAW at 520 eV. Each layer is relaxed in r²SCAN as a strained bulk crystal. Its band edges are those of a dielectric-dependent hybrid, which is PBE0 with its share of exact exchange set once to the inverse of the layer's electronic permittivity in r²SCAN. r²SCAN adds the shifts from a finer k-mesh and from spin–orbit coupling. The potentials at the atoms of an r²SCAN superlattice line up the two layers, whose middles are held while the interfaces relax, and the barriers are the mean of its two interfaces'."}, "check_against_measurements": {"summary": "The barrier for electrons was compared with 10 measured junctions of β-(Al,Ga)₂O₃ on β-Ga₂O₃ (Bhuiyan et al., 2020, 2021 and 2023; Wakabayashi et al., 2018), each a valence offset from photoemission plus measured gaps, with up to 52% Al, which was rounded to eighths. Its mean error was 0.07 eV in a value and 0.12 eV in a change between two junctions, but nine of the ten come from one laboratory and are uncertain by 0.15 to 0.2 eV, and four are on (100), which isn't offered here since its calculated value depends by up to 0.2 eV on where the alloy's cell is cut. The barrier for holes, on which the type of alignment rests, failed its check, and the face's effect, alloys with In or more Al, other substrates and the gaps are unchecked.", "properties": {"barrier for electrons": {"bar": "met", "least_change_taken_as_resolved": "0.2 eV"}}, "failed": {"barrier for holes": "an error in a change of 0.133 eV, against a bar of 0.06 and 0.125 for predicting no change"}}, "warnings": "An alloy is one small ordered cell, the interfaces are undoped, and the atoms don't vibrate. Whether a layer could be grown, or would relax its strain, separate or take another structure, is untested.", "definitions": "The barrier for electrons is the second layer's conduction edge less the first's, and that for holes is the first's valence edge less the second's. Of the four methods, the last is the result, and the only one that the check against measurements speaks of. The substrate only sets the lattice in the plane. Strain is positive under tension, against a lattice that in an alloy is interpolated linearly between calculated ones.", "barriers_from_the_first_layer_into_the_second_eV": {"r²SCAN": {"electrons": 0.817, "holes": -0.175}, "HSE06": {"electrons": 0.787, "holes": -0.136}, "dielectric-dependent hybrid": {"electrons": 0.891, "holes": 0.045}, "that hybrid with spin–orbit coupling": {"electrons": 0.89, "holes": 0.045}}, "calculated_alignment": "between straddling and staggered, as one barrier is under 0.1 eV", "layers": [{"material": "β-Al₀.₂₅Ga₁.₇₅O₃", "is_an_ordered_model_of_an_alloy": true, "strains_along_the_cell_vectors_in_the_plane_percent": [-1.23, -1.37], "principal_strains_in_the_plane_percent": [-1.42, -1.21], "strain_along_the_growth_percent": 0.63, "mean_bonds_A": {"Al–O": 1.934, "Ga–O": 1.983, "Ga–O in tetrahedra": 1.834}, "electronic_permittivity_r2scan": 3.64, "share_of_exact_exchange": 0.275, "orbitals_of_the_edges_r2scan": {"valence": {"O 2p": 0.984, "Ga 3d": 0.012}, "conduction": {"O 2s": 0.32, "O 2p": 0.027, "Al 3s": 0.039, "Ga 4s": 0.605, "Ga 4p": 0.008}}, "gap_eV": {"r²SCAN": 3.344, "HSE06": 4.487, "dielectric-dependent hybrid": 5.469, "that hybrid with spin–orbit coupling": 5.47}, "structure_before_relaxing_A": {"symbols": ["O", "O", "O", "O", "O", "O", "O", "O", "O", "O", "O", "O", "Al", "Ga", "Ga", "Ga", "Ga", "Ga", "Ga", "Ga"], "cell": [[5.714, 0.0, 0.0], [-2.896094, 11.677226, 0.0], [0.0, 0.0, 3.047145]], "positions": [[0.150684, 1.926742, 0.0], [2.715958, 2.02016, 0.0], [0.032035, 5.791904, 0.0], [2.78587, 5.885322, 0.0], [0.101948, 9.657066, 0.0], [2.667221, 9.750483, 0.0], [4.233918, 0.046709, 1.523573], [1.549995, 3.818453, 1.523573], [4.115268, 3.911871, 1.523573], [-1.297363, 7.765355, 1.523573], [1.267911, 7.858773, 1.523573], [-1.416012, 11.630517, 1.523573], [2.935132, 3.970257, 0.0], [-0.117226, 7.706969, 0.0], [1.330821, 1.868356, 1.523573], [1.487085, 9.80887, 1.523573], [4.281982, 1.05095, 0.0], [-1.464076, 10.626275, 0.0], [-0.016029, 4.787663, 1.523573], [2.833934, 6.889563, 1.523573]]}, "structure_after_relaxing_A": {"symbols": ["O", "O", "O", "O", "O", "O", "O", "O", "O", "O", "O", "O", "Al", "Ga", "Ga", "Ga", "Ga", "Ga", "Ga", "Ga"], "cell": [[5.714, 0.0, 0.0], [-2.896094, 11.677226, 0.0], [0.0, 0.0, 3.041897]], "positions": [[0.147527, 1.983934, 0.0], [2.729139, 2.078913, -0.0], [0.013655, 5.772376, 0.0], [2.799732, 5.81264, -0.0], [0.111896, 9.656114, -0.0], [2.682779, 9.740567, -0.0], [4.251214, 0.055139, 1.520948], [1.5922, 3.848356, 1.520948], [4.063032, 3.916648, 1.520948], [-1.321654, 7.76139, 1.520948], [1.26322, 7.834136, 1.520948], [-1.41709, 11.660153, 1.520948], [2.929188, 3.975857, 0.0], [-0.12778, 7.67892, 0.0], [1.344973, 1.890888, 1.520948], [1.495049, 9.808473, 1.520948], [4.28305, 1.076199, -0.0], [-1.452063, 10.635934, -0.0], [-0.031439, 4.749415, 1.520948], [2.822428, 6.836205, 1.520948]]}}, {"material": "β-AlGaO₃", "is_an_ordered_model_of_an_alloy": true, "strains_along_the_cell_vectors_in_the_plane_percent": [0.0, 0.0], "principal_strains_in_the_plane_percent": [-0.0, 0.0], "strain_along_the_growth_percent": -0.76, "mean_bonds_A": {"Al–O": 1.927, "Ga–O in tetrahedra": 1.84}, "electronic_permittivity_r2scan": 3.34, "share_of_exact_exchange": 0.3, "orbitals_of_the_edges_r2scan": {"valence": {"O 2p": 0.981, "Ga 4p": 0.007}, "conduction": {"O 2s": 0.31, "O 2p": 0.059, "Al 3s": 0.195, "Ga 4s": 0.426, "Ga 4p": 0.009}}, "gap_eV": {"r²SCAN": 3.986, "HSE06": 5.139, "dielectric-dependent hybrid": 6.405, "that hybrid with spin–orbit coupling": 6.405}, "structure_before_relaxing_A": {"symbols": ["O", "O", "O", "O", "O", "O", "O", "O", "O", "O", "O", "O", "Al", "Al", "Al", "Al", "Ga", "Ga", "Ga", "Ga"], "cell": [[5.714, 0.0, 0.0], [-2.896094, 11.677226, 0.0], [0.0, 0.0, 2.974]], "positions": [[0.150684, 1.926742, 0.0], [2.715958, 2.02016, 0.0], [0.032035, 5.791904, 0.0], [2.78587, 5.885322, 0.0], [0.101948, 9.657066, 0.0], [2.667221, 9.750483, 0.0], [4.233918, 0.046709, 1.487], [1.549995, 3.818453, 1.487], [4.115268, 3.911871, 1.487], [-1.297363, 7.765355, 1.487], [1.267911, 7.858773, 1.487], [-1.416012, 11.630517, 1.487], [2.935132, 3.970257, 0.0], [-0.117226, 7.706969, 0.0], [1.330821, 1.868356, 1.487], [1.487085, 9.80887, 1.487], [4.281982, 1.05095, 0.0], [-1.464076, 10.626275, 0.0], [-0.016029, 4.787663, 1.487], [2.833934, 6.889563, 1.487]]}, "structure_after_relaxing_A": {"symbols": ["O", "O", "O", "O", "O", "O", "O", "O", "O", "O", "O", "O", "Al", "Al", "Al", "Al", "Ga", "Ga", "Ga", "Ga"], "cell": [[5.714, 0.0, 0.0], [-2.896094, 11.677226, 0.0], [0.0, 0.0, 2.9515]], "positions": [[0.190541, 1.925384, -0.0], [2.701539, 2.04599, 0.0], [0.028913, 5.857295, -0.0], [2.788993, 5.81993, 0.0], [0.116366, 9.631236, -0.0], [2.627364, 9.751842, -0.0], [4.23704, -0.018682, 1.47575], [1.564414, 3.792623, 1.47575], [4.075411, 3.913229, 1.47575], [-1.257506, 7.763997, 1.47575], [1.253492, 7.884603, 1.47575], [-1.419134, 11.695908, 1.47575], [2.910021, 3.966906, -0.0], [-0.092116, 7.71032, 0.0], [1.355932, 1.871707, 1.47575], [1.461974, 9.805519, 1.47575], [4.291152, 1.06268, 0.0], [-1.473246, 10.614546, -0.0], [-0.025199, 4.775933, 1.47575], [2.843104, 6.901293, 1.47575]]}}], "superlattice": {"thicknesses_A": {"β-Al₀.₂₅Ga₁.₇₅O₃": 10.6, "β-AlGaO₃": 10.3}, "atoms_held": [2, 5, 9, 12, 16, 19, 22, 25, 29, 32, 36, 39, 44, 47, 50, 53, 58, 61, 64, 67, 71, 74, 78, 81, 85, 88, 93, 96, 100, 103, 107, 110, 113, 116, 121, 124, 127, 130, 135, 138], "structure_before_relaxing_A": {"symbols": ["O", "O", "O", "O", "O", "O", "O", "O", "O", "O", "O", "O", "O", "O", "O", "O", "O", "O", "O", "O", "O", "O", "O", "O", "O", "O", "O", "O", "O", "O", "O", "O", "O", "O", "O", "O", "O", "O", "O", "O", "O", "O", "Al", "Al", "Al", "Al", "Ga", "Ga", "Ga", "Ga", "Ga", "Ga", "Ga", "Ga", "Ga", "Ga", "Ga", "Ga", "Ga", "Ga", "Ga", "Ga", "Ga", "Ga", "Ga", "Ga", "Ga", "Ga", "Ga", "Ga", "O", "O", "O", "O", "O", "O", "O", "O", "O", "O", "O", "O", "O", "O", "O", "O", "O", "O", "O", "O", "O", "O", "O", "O", "O", "O", "O", "O", "O", "O", "O", "O", "O", "O", "O", "O", "O", "O", "O", "O", "O", "O", "Al", "Al", "Al", "Al", "Al", "Al", "Al", "Al", "Al", "Al", "Al", "Al", "Al", "Al", "Ga", "Ga", "Ga", "Ga", "Ga", "Ga", "Ga", "Ga", "Ga", "Ga", "Ga", "Ga", "Ga", "Ga"], "cell": [[5.714, 0.0, 0.0], [-2.896094, 11.677226, 0.0], [0.0, 0.0, 20.97689]], "positions": [[0.147527, 1.983934, 0.0], [0.147527, 1.983934, 3.041897], [0.147527, 1.983934, 6.083794], [0.147527, 1.983934, 9.125691], [2.729139, 2.078913, 3.041897], [2.729139, 2.078913, 6.083794], [2.729139, 2.078913, 9.125691], [0.013655, 5.772376, 0.0], [0.013655, 5.772376, 3.041897], [0.013655, 5.772376, 6.083794], [0.013655, 5.772376, 9.125691], [2.799732, 5.81264, 3.041897], [2.799732, 5.81264, 6.083794], [2.799732, 5.81264, 9.125691], [0.111896, 9.656114, 0.0], [0.111896, 9.656114, 3.041897], [0.111896, 9.656114, 6.083794], [0.111896, 9.656114, 9.125691], [2.682779, 9.740567, 3.041897], [2.682779, 9.740567, 6.083794], [2.682779, 9.740567, 9.125691], [4.251214, 0.055139, 1.520948], [4.251214, 0.055139, 4.562845], [4.251214, 0.055139, 7.604742], [1.5922, 3.848356, 1.520948], [1.5922, 3.848356, 4.562845], [1.5922, 3.848356, 7.604742], [1.5922, 3.848356, 10.646639], [4.063032, 3.916648, 1.520948], [4.063032, 3.916648, 4.562845], [4.063032, 3.916648, 7.604742], [-1.321654, 7.76139, 1.520948], [-1.321654, 7.76139, 4.562845], [-1.321654, 7.76139, 7.604742], [-1.321654, 7.76139, 10.646639], [1.26322, 7.834136, 1.520948], [1.26322, 7.834136, 4.562845], [1.26322, 7.834136, 7.604742], [-1.41709, 11.660153, 1.520948], [-1.41709, 11.660153, 4.562845], [-1.41709, 11.660153, 7.604742], [-1.41709, 11.660153, 10.646639], [2.929188, 3.975857, 0.0], [2.929188, 3.975857, 3.041897], [2.929188, 3.975857, 6.083794], [2.929188, 3.975857, 9.125691], [-0.12778, 7.67892, 3.041897], [-0.12778, 7.67892, 6.083794], [-0.12778, 7.67892, 9.125691], [1.344973, 1.890888, 1.520948], [1.344973, 1.890888, 4.562845], [1.344973, 1.890888, 7.604742], [1.495049, 9.808473, 1.520948], [1.495049, 9.808473, 4.562845], [1.495049, 9.808473, 7.604742], [1.495049, 9.808473, 10.646639], [4.28305, 1.076199, 0.0], [4.28305, 1.076199, 3.041897], [4.28305, 1.076199, 6.083794], [4.28305, 1.076199, 9.125691], [-1.452063, 10.635934, 3.041897], [-1.452063, 10.635934, 6.083794], [-1.452063, 10.635934, 9.125691], [-0.031439, 4.749415, 1.520948], [-0.031439, 4.749415, 4.562845], [-0.031439, 4.749415, 7.604742], [2.822428, 6.836205, 1.520948], [2.822428, 6.836205, 4.562845], [2.822428, 6.836205, 7.604742], [2.822428, 6.836205, 10.646639], [0.190541, 1.925384, 12.12239], [0.190541, 1.925384, 15.07389], [0.190541, 1.925384, 18.02539], [2.701539, 2.04599, 12.12239], [2.701539, 2.04599, 15.07389], [2.701539, 2.04599, 18.02539], [2.701539, 2.04599, 0.0], [0.028913, 5.857295, 12.12239], [0.028913, 5.857295, 15.07389], [0.028913, 5.857295, 18.02539], [2.788993, 5.81993, 12.12239], [2.788993, 5.81993, 15.07389], [2.788993, 5.81993, 18.02539], [2.788993, 5.81993, 0.0], [0.116366, 9.631236, 12.12239], [0.116366, 9.631236, 15.07389], [0.116366, 9.631236, 18.02539], [2.627364, 9.751842, 12.12239], [2.627364, 9.751842, 15.07389], [2.627364, 9.751842, 18.02539], [2.627364, 9.751842, 0.0], [1.340946, 11.658544, 10.64664], [1.340946, 11.658544, 13.59814], [1.340946, 11.658544, 16.54964], [1.340946, 11.658544, 19.50114], [1.564414, 3.792623, 13.59814], [1.564414, 3.792623, 16.54964], [1.564414, 3.792623, 19.50114], [4.075411, 3.913229, 10.64664], [4.075411, 3.913229, 13.59814], [4.075411, 3.913229, 16.54964], [4.075411, 3.913229, 19.50114], [-1.257506, 7.763997, 13.59814], [-1.257506, 7.763997, 16.54964], [-1.257506, 7.763997, 19.50114], [1.253492, 7.884603, 10.64664], [1.253492, 7.884603, 13.59814], [1.253492, 7.884603, 16.54964], [1.253492, 7.884603, 19.50114], [1.47696, 0.018682, 13.59814], [1.47696, 0.018682, 16.54964], [1.47696, 0.018682, 19.50114], [2.910021, 3.966906, 12.12239], [2.910021, 3.966906, 15.07389], [2.910021, 3.966906, 18.02539], [-0.092116, 7.71032, 12.12239], [-0.092116, 7.71032, 15.07389], [-0.092116, 7.71032, 18.02539], [-0.092116, 7.71032, 0.0], [1.355932, 1.871707, 10.64664], [1.355932, 1.871707, 13.59814], [1.355932, 1.871707, 16.54964], [1.355932, 1.871707, 19.50114], [1.461974, 9.805519, 13.59814], [1.461974, 9.805519, 16.54964], [1.461974, 9.805519, 19.50114], [4.291152, 1.06268, 12.12239], [4.291152, 1.06268, 15.07389], [4.291152, 1.06268, 18.02539], [-1.473246, 10.614546, 12.12239], [-1.473246, 10.614546, 15.07389], [-1.473246, 10.614546, 18.02539], [-1.473246, 10.614546, 0.0], [-0.025199, 4.775933, 10.64664], [-0.025199, 4.775933, 13.59814], [-0.025199, 4.775933, 16.54964], [-0.025199, 4.775933, 19.50114], [2.843104, 6.901293, 13.59814], [2.843104, 6.901293, 16.54964], [2.843104, 6.901293, 19.50114]]}, "structure_after_relaxing_A": {"symbols": ["O", "O", "O", "O", "O", "O", "O", "O", "O", "O", "O", "O", "O", "O", "O", "O", "O", "O", "O", "O", "O", "O", "O", "O", "O", "O", "O", "O", "O", "O", "O", "O", "O", "O", "O", "O", "O", "O", "O", "O", "O", "O", "Al", "Al", "Al", "Al", "Ga", "Ga", "Ga", "Ga", "Ga", "Ga", "Ga", "Ga", "Ga", "Ga", "Ga", "Ga", "Ga", "Ga", "Ga", "Ga", "Ga", "Ga", "Ga", "Ga", "Ga", "Ga", "Ga", "Ga", "O", "O", "O", "O", "O", "O", "O", "O", "O", "O", "O", "O", "O", "O", "O", "O", "O", "O", "O", "O", "O", "O", "O", "O", "O", "O", "O", "O", "O", "O", "O", "O", "O", "O", "O", "O", "O", "O", "O", "O", "O", "O", "Al", "Al", "Al", "Al", "Al", "Al", "Al", "Al", "Al", "Al", "Al", "Al", "Al", "Al", "Ga", "Ga", "Ga", "Ga", "Ga", "Ga", "Ga", "Ga", "Ga", "Ga", "Ga", "Ga", "Ga", "Ga"], "cell": [[5.714, 0.0, 0.0], [-2.896094, 11.677226, 0.0], [0.0, 0.0, 20.97689]], "positions": [[0.168289, 1.950314, -0.037202], [0.147174, 1.979157, 3.039434], [0.147527, 1.983934, 6.083794], [0.181915, 1.962417, 9.176614], [2.725705, 2.080261, 3.037878], [2.729139, 2.078913, 6.083794], [2.714587, 2.069785, 9.164968], [0.022256, 5.844692, 0.033133], [0.017228, 5.783419, 3.049473], [0.013655, 5.772376, 6.083794], [0.016698, 5.782184, 9.10949], [2.805308, 5.822948, 3.035754], [2.799732, 5.81264, 6.083794], [2.797228, 5.8169, 9.118133], [0.105215, 9.618204, -0.028387], [0.112039, 9.651283, 3.037238], [0.111896, 9.656114, 6.083794], [0.110119, 9.659116, 9.121049], [2.682708, 9.723986, 3.034259], [2.682779, 9.740567, 6.083794], [2.695643, 9.73126, 9.124288], [4.247383, 0.051133, 1.530642], [4.251214, 0.055139, 4.562845], [4.25942, 0.063758, 7.607395], [1.584891, 3.844741, 1.522147], [1.5922, 3.848356, 4.562845], [1.589355, 3.843791, 7.607817], [1.571319, 3.798535, 10.625877], [4.071757, 3.915382, 1.528246], [4.063032, 3.916648, 4.562845], [4.063111, 3.903728, 7.605498], [-1.288562, 7.76226, 1.465223], [-1.321654, 7.76139, 4.562845], [-1.323665, 7.762706, 7.604559], [-1.291748, 7.764042, 10.683583], [1.252816, 7.837277, 1.472955], [1.26322, 7.834136, 4.562845], [1.261114, 7.839591, 7.605659], [-1.420884, 11.645797, 1.527027], [-1.41709, 11.660153, 4.562845], [-1.411611, 11.665758, 7.596639], [-1.41695, 11.706872, 10.621005], [2.920075, 3.973082, 0.024261], [2.92867, 3.977591, 3.040895], [2.929188, 3.975857, 6.083794], [2.919658, 3.97109, 9.120032], [-0.134209, 7.686271, 3.027827], [-0.12778, 7.67892, 6.083794], [-0.134777, 7.688291, 9.130772], [1.333043, 1.880446, 1.509432], [1.344973, 1.890888, 4.562845], [1.336822, 1.890284, 7.617661], [1.496297, 9.808464, 1.505675], [1.495049, 9.808473, 4.562845], [1.496721, 9.813245, 7.60777], [1.498755, 9.812193, 10.641385], [4.285389, 1.068079, 0.006712], [4.278584, 1.079045, 3.04474], [4.28305, 1.076199, 6.083794], [4.292904, 1.096366, 9.122897], [-1.455179, 10.630256, 3.047144], [-1.452063, 10.635934, 6.083794], [-1.449386, 10.654985, 9.123575], [-0.030221, 4.77473, 1.522135], [-0.031439, 4.749415, 4.562845], [-0.035675, 4.749207, 7.600398], [2.835808, 6.862158, 1.522262], [2.822428, 6.836205, 4.562845], [2.818091, 6.842518, 7.599418], [2.835159, 6.862746, 10.624249], [0.203062, 1.937198, 12.116719], [0.190541, 1.925384, 15.07389], [0.191424, 1.92339, 18.022672], [2.70442, 2.053978, 12.114269], [2.701539, 2.04599, 15.07389], [2.704646, 2.049054, 18.026306], [2.716382, 2.064478, -0.022998], [0.022732, 5.841537, 12.104239], [0.028913, 5.857295, 15.07389], [0.030542, 5.852076, 18.030662], [2.78518, 5.807122, 12.116645], [2.788993, 5.81993, 15.07389], [2.790357, 5.823205, 18.029639], [2.792184, 5.814136, 0.022748], [0.104412, 9.626516, 12.163882], [0.116366, 9.631236, 15.07389], [0.113751, 9.630258, 18.027213], [2.664724, 9.756598, 12.178015], [2.627364, 9.751842, 15.07389], [2.626873, 9.757242, 18.022928], [2.65237, 9.750163, -0.042973], [1.348575, 11.721762, 10.616071], [1.344061, 11.669192, 13.588437], [1.340946, 11.658544, 16.54964], [1.337202, 11.657251, 19.511704], [1.565213, 3.794223, 13.597191], [1.564414, 3.792623, 16.54964], [1.567073, 3.801219, 19.505407], [4.06684, 3.918113, 10.61835], [4.076086, 3.909699, 13.592323], [4.075411, 3.913229, 16.54964], [4.075328, 3.925892, 19.512868], [-1.255609, 7.745081, 13.604359], [-1.257506, 7.763997, 16.54964], [-1.253426, 7.744355, 19.50441], [1.253352, 7.83929, 10.673349], [1.253584, 7.878006, 13.601504], [1.253492, 7.884603, 16.54964], [1.254464, 7.874467, 19.502675], [1.484854, 0.032428, 13.602497], [1.47696, 0.018682, 16.54964], [1.480752, 0.029121, 19.512055], [2.912677, 3.966378, 12.11073], [2.910021, 3.966906, 15.07389], [2.91285, 3.973688, 18.030737], [-0.094621, 7.698318, 12.133556], [-0.092116, 7.71032, 15.07389], [-0.093218, 7.703227, 18.026544], [-0.094707, 7.696763, 0.005481], [1.368568, 1.889305, 10.638968], [1.358719, 1.880397, 13.601516], [1.355932, 1.871707, 16.54964], [1.363772, 1.88405, 19.491215], [1.458662, 9.80868, 13.610282], [1.461974, 9.805519, 16.54964], [1.45572, 9.799536, 19.491138], [4.300718, 1.086284, 12.119509], [4.291152, 1.06268, 15.07389], [4.292165, 1.06004, 18.030564], [-1.453302, 10.641274, 12.118951], [-1.473246, 10.614546, 15.07389], [-1.473738, 10.621563, 18.032906], [-1.458983, 10.617352, 0.007702], [-0.02561, 4.756882, 10.625511], [-0.025788, 4.777287, 13.594324], [-0.025199, 4.775933, 16.54964], [-0.02238, 4.779985, 19.516237], [2.841238, 6.89476, 13.591674], [2.843104, 6.901293, 16.54964], [2.843493, 6.892722, 19.516675]]}}, "run_times": ["r²SCAN relaxation of a strained layer in the DFT code (20 atoms): 42 s on 16 vCPUs (AMD EPYC).", "r²SCAN bands and permittivity of a strained layer in the DFT code (20 atoms): 322 s on 16 vCPUs (AMD EPYC).", "r²SCAN, HSE06, dielectric-dependent hybrid and spin–orbit levels of a strained layer in the DFT code (20 atoms): 108 s on 16 vCPUs (AMD EPYC).", "r²SCAN relaxation of a strained layer in the DFT code (20 atoms): 23 s on 16 vCPUs (AMD EPYC).", "r²SCAN bands and permittivity of a strained layer in the DFT code (20 atoms): 113 s on 16 vCPUs (Intel Xeon).", "r²SCAN, HSE06, dielectric-dependent hybrid and spin–orbit levels of a strained layer in the DFT code (20 atoms): 43 s on 16 vCPUs (AMD EPYC).", "r²SCAN relaxation of the superlattice (140 atoms): 89 s on 16 vCPUs (AMD EPYC)."]}